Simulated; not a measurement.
{"formula": "Zr3Ni8Al", "space_group": "R3m", "property": "magnetic ground state among collinear orders", "method": {"name": "r²SCAN", "program": "dft", "known_error": "On metals of V to Ni other than oxides and halides in our tests, it told rightly whether a magnet has a net moment or is an antiferromagnet in 82 of 96, made strong magnets' net moments 14% too large on average, and gave moments to 13 of 22 that have no magnetic order. Its competing phases and elements may have used any of our builds. Put on one zero, their energies agreed within 0.13 meV per atom in nine of ten, but about one magnetic run in fifty ended in another state."}, "notes": ["The moments are spins alone, and a site's is that within a sphere whose radius is about 0.4 of its atom's shortest bond.", "A label such as Ni1 counts that element's sites, in the structure's order.", "The polarisation is averaged over about 0.1 eV.", "Moments that are too large can reverse the polarisation's sign, as they do in iron.", "In our tests r²SCAN made most magnetic metals' net moments too large, a few by over half. A weak moment can be several times too large, and even a large one may not be real."], "caution": "Some of these results are doubtful; see the notes after them.", "values": {"magnetic_order": "ferromagnetic", "kind_of_order_is_decided_in_this_method": false, "net_moment_μB_per_formula_unit": 0.53, "magnetisation_T": 0.038, "site_moments_μB": {"Ni1": 0.1, "Ni2": 0.1, "Ni3": 0.06, "Ni4": 0.13}, "spin_polarisation_at_fermi_level_percent": 3, "list_of_orders": [{"order": "parallel spins", "energy_meV_per_magnetic_atom": 0}, {"order": "no moments", "energy_meV_per_magnetic_atom": 1.6}]}, "structure": {"cell": {"a": 4.828, "c": 23.688}, "sites": [["Zr", "3a", 0, 0, 0], ["Zr", "3a", 0, 0, 0.127], ["Zr", "3a", 0, 0, 0.5138], ["Ni", "3a", 0, 0, 0.3173], ["Ni", "3a", 0, 0, 0.8179], ["Ni", "9b", 0.1664, 0.8336, 0.4012], ["Ni", "9b", 0.1683, 0.8317, 0.9016], ["Al", "3a", 0, 0, 0.6377]], "relaxed_in": "r²SCAN", "starting_structure": "a calculated one from the Alexandria database"}, "ground_state": {"method": "r²SCAN", "program": "dft", "energy_above_hull_meV_per_atom": 57}, "notes_on_the_results": {"notes": ["By their coarse meshes of k-points, the list's energies can be several meV off.", "Learned potentials relaxed some other structures of this formula and put them higher, and DFT didn't calculate them, so one may still be lower.", "The magnetic order is undecided, since the lowest states are too close to rank with confidence. One of them has no moments, and the values are for another. DFT often gives a metal weak moments that the real one lacks, so this one's may not be real.", "This is the lowest state found from nine collinear starts. The list's distances and energies, per magnetic atom, are from rougher runs with fewer k-points, on the structure relaxed from parallel spins. With the full k-points, and relaxed only where that promised a gain, the best other state lies 1.6 meV per magnetic atom higher. The atoms that count as magnetic here are 5/8 of the Ni."]}}